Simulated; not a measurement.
{"formula": "Pd5SnSb", "space_group": "P4/mmm", "property": "Mössbauer parameters", "of": {"nucleus": "119Sn"}, "method": {"name": "r²SCAN", "program": "dft", "known_error": "In our tests its isomer shifts missed 27 measured ones by 0.12 mm/s on average, and its splittings were typically a quarter off, and too large for tin(II)."}, "notes": ["The parameters are for atoms at rest. Velocities are for the γ ray of 23.87 keV. The splitting has the sign of eQVzz, for the excited level's tabulated quadrupole moment Q of −132 mb (Stone, IAEA, INDC(NDS)-0833, 2021).", "The isomer shift is against CaSnO₃ or SnO₂, from the density at the nucleus by a straight line that is fitted to the measured shifts of 27 sites. How well it ranks similar crystals hasn't been tested.", "Spin–orbit coupling is left out, which can move the gradients at and beside Sn and Sb. In our tests it moved some heavy elements' by next to nothing, and Bi's in Bi₂Se₃ by over half."], "structure": {"cell": {"a": 4.051, "c": 7.4}, "sites": [["Pd", "1a", 0, 0, 0], ["Pd", "4i", 0, 0.5, 0.2671], ["Sn", "1c", 0.5, 0.5, 0], ["Sb", "1b", 0, 0, 0.5]], "relaxed_in": "r²SCAN", "starting_structure": "a calculated one from the Alexandria database"}, "values": {"sites": {"Sn": {"isomer_shift_mm_per_s": 1.57, "quadrupole_splitting_mm_per_s": 0.17, "Vzz_1e21_V_per_m2": -2.08, "asymmetry": 0, "Vzz_axis": "along c"}}}, "ground_state": {"method": "r²SCAN", "program": "dft", "energy_above_hull_meV_per_atom": 10, "magnetic_order": "none"}, "notes_on_the_results": {"notes": ["At Sn, a coarser mesh of k-points changes the quadrupole splitting by 0.02 mm/s.", "By Löwdin's projections, Sn's valence shell holds 1.40 s and 2.64 p electrons, of which the p orbital along the axis of Vzz holds 0.92 electrons, and the two across it 0.86 each on average. These counts move charge from anions to cations, so they compare only between sites with like neighbours, and to about 0.03 electron. In our tests an imbalance of under 0.2 electron followed the gradient poorly. In a few test crystals an s electron was worth about +3.6 mm/s of shift, and a p electron −0.4."]}, "run_times": {"this_property": ["r²SCAN single point with electric field gradients (7 atoms, 3,136 k-points): 12 s on 16 vCPUs (AMD EPYC).", "r²SCAN single point with electric field gradients (7 atoms, 1,452 k-points): 22 s on 4 vCPUs (AMD EPYC).", "r²SCAN single point (7 atoms, 720 k-points): 21 s on 4 vCPUs (AMD EPYC).", "Together these used 6.1 vCPU-minutes."]}}